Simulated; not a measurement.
{"formula": "K4B10O15(OH)4", "space_group": "C2/c", "property": "point defect", "of": {"defect": "Si on B's site", "site": ["B", "8f", 0.036, 0.34, 0.83]}, "method": {"name": "HSE06 supercell at one k-point, with the atoms held where r²SCAN left them after a search in PBEsol, and corrected for its size", "program": "VASP 6.6.1, with our DFT code for the band gap and the permittivities, and pydefect 0.10.1 for the correction"}, "notes": ["Only the nearest neighbours are listed, so longer bonds may be left out.", "The remaining notes are on the crystal's structure and ground state.", "The gap in r²SCAN is typically 20 to 30% too narrow, by our tests."], "caution": "Some of these results are doubtful; see the notes after them.", "structure": {"cell": {"a": 18.021, "b": 6.852, "c": 13.239, "beta": 95.19}, "sites": [["K", "8f", 0.0611, 0.1333, 0.4326], ["K", "8f", 0.2162, 0.3907, 0.347], ["H", "8f", 0.0625, 0.3428, 0.2239], ["H", "8f", 0.1684, 0.0912, 0.8451], ["B", "8f", 0.036, 0.34, 0.83], ["B", "8f", 0.0828, 0.1569, 0.6879], ["B", "8f", 0.109, 0.3909, 0.9977], ["B", "8f", 0.1303, 0.1645, 0.1453], ["B", "8f", 0.2259, 0.4038, 0.0993], ["O", "4e", 0, 0.5392, 0.25], ["O", "8f", 0.019, 0.2063, 0.6299], ["O", "8f", 0.0731, 0.4598, 0.9104], ["O", "8f", 0.0887, 0.2327, 0.0495], ["O", "8f", 0.0939, 0.2267, 0.233], ["O", "8f", 0.0957, 0.2191, 0.7866], ["O", "8f", 0.136, 0.0474, 0.6455], ["O", "8f", 0.1739, 0.4949, 0.0317], ["O", "8f", 0.2049, 0.0123, 0.8883], ["O", "8f", 0.2089, 0.2414, 0.1503]], "relaxed_in": "r²SCAN", "starting_structure": "a measured one from the Crystallography Open Database"}, "values": {"host_band_gap_eV": 7.01, "stable_charges": null, "transition_levels": [{"charges": "+1/-1", "above_valence_band_eV": null, "below_conduction_band_eV": null}]}, "ground_state": {"method": "r²SCAN", "program": "our DFT code", "energy_above_hull_meV_per_atom": 0, "magnetic_order": "none"}, "notes_on_the_results": {"notes": ["Charges from +1 to −1 were calculated, in a supercell of 148 atoms whose images lie 9.6 Å apart. There, at one mean-value k-point, away from Γ, VASP relaxed twelve defect structures with PBEsol, and then, with r²SCAN, the best at each charge that the defect held. A relaxation stops, often at its first step in the second functional, once it is predicted to gain under 4 meV more in the first or 8 meV in the second, and that gain is counted. One that runs out of steps may have up to 50 meV left. The size correction (after Kumagai and Oba) uses a static permittivity of 4.8 to 5.6 by axis. Of three sites it is on the one that is lowest at a charge of +1, by 0.26 and 0.42 eV in PBEsol. Its other charges were started only there, and on another site its levels may differ. Of the five sites that B has, only three were calculated.", "VASP then ran HSE06 on three of the defect's structures and on the perfect cell, with the atoms held. Those are the states that were stable in r²SCAN or might become so, and the hybrid hasn't tested any other charge. The valence-band top is the perfect cell's highest level, moved by r²SCAN's step from its k-point to the true top, and the gap of 7.0 eV is HSE06's by our DFT code.", "The study in r²SCAN has these doubts. At a charge of −1, but for the move of the conduction-band bottom to HSE06's, electrons are bound hardly more deeply than in the perfect crystal, if at all, and may lie on the host. So that charge isn't counted. Whether a charge more negative than +1 is stable isn't known, since that turns on an energy that this method can't give. The hybrid ran only on its structures, so a level beside a charge of −1 isn't settled here either.", "As the Fermi level rises through the gap, the defect's charge seems to go from +1 to −1. (+1/−1) isn't settled, and came out 5.79 eV above the valence-band top and 1.22 eV below the conduction-band bottom. It takes more than one electron at once (negative U), and there the charge 0 lies 0.45 eV higher.", "Counting from the valence-band top, the study from r²SCAN's energies, in the same gap, has (+1/−1) at 5.70 eV. Not all of that study's levels are settled.", "At a charge of +1, it has 4 O at 1.61 to 1.64 Å, where B had 4 O at 1.45 to 1.51 Å. At a charge of −1, it has 3 O at 1.70 to 1.74 Å, where B had 4 O at 1.45 to 1.51 Å (of which 1 O is now 2.95 Å away), and lies 0.3 Å off the site, and one O atom has moved 2.2 Å away from the defect's site.", "HSE06 often makes so wide a gap too narrow, by a few tenths of an eV or, in the widest, by over 2 eV, so levels may lie further from one edge or both than is given, and one just inside the true gap may be missed."], "on_the_method": {"known_error": "Twenty donors' levels were 0.13 eV from measured ones on average, but the eight deeper than 0.1 eV were 0.3 off and the worst 1.2."}}, "run_times": {"this_property": ["Our DFT code, r²SCAN single point (74 atoms, 15 k-points): 25 s on 16 vCPUs (Intel Xeon).", "Our DFT code, HSE06 single point with band energies (74 atoms, 9 k-points, bands at 1 k-point): 3.9 min on 32 vCPUs (Intel Xeon).", "Our DFT code, r²SCAN single point with band energies (74 atoms, 30 k-points, bands at 4 k-points): 21 s on 16 vCPUs (Intel Xeon).", "Our DFT code, r²SCAN DFPT Γ-point phonons, permittivity and Born charges with their ground state (74 atoms, 15 k-points, further k-points of its own for the field's response): 6.8 min on 16 vCPUs (Intel Xeon).", "pydefect, finite-size charge corrections, 13 runs: 1 to 4 s each on 4 vCPUs, summing to 31 s.", "Its runs, timed or not, include those on the perfect crystal, and the semilocal search for the defect's structures."]}}